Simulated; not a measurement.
{"material": "amorphous Ta₀.₉Zr₀.₁O₂.₄₅ on GaP", "family": "amorphous insulators on silicon, germanium and other cubic channels", "design": {"channel": "GaP", "host": "Ta", "guest": "Zr", "share": 0.1, "nitrogen": 0}, "what": "one periodic stack of amorphous Ta₀.₉Zr₀.₁O₂.₄₅ and GaP(001), with two interfaces", "formula": "Ga48Ta30Zr3O93P40", "method": "A stack is periodic, with two abrupt interfaces on GaP(001), and has no native oxide, interlayer, hydrogen or fixed charge. Both of the channel's faces end in Ga. The insulator has just enough extra anions to take the electrons of the faces' cut bonds. The insulator was melted and quenched between the faces by the learned potential PET-MAD, with every mass set to 25 u, under restraints that keep the channel whole, its back bonds free of anions, the anions apart and the film unpolarised. Then r²SCAN relaxed it for up to about eight steps at one k-point, with the channel's inner planes held, and lined up the two sides by the potentials at their atoms. The insulator's edges are medians over 6 cells of the glass alone, which PET-MAD quenched and r²SCAN relaxed. They are from PBE0 with 1/ε∞ of exact exchange, in one snapshot of PET-MAD's zero-point and 300 K vibrations. The channel's edges are HSE06's at r²SCAN's lattice, with the valence edge raised as spin–orbit coupling raises r²SCAN's. The code is our DFT code, but for the channel's lattice and spin–orbit shift and the glass's ε∞, which are VASP's.", "check_against_measurements": {"summary": "This method failed its check, against internal photoemission from one group on 12 channels and photoemission from seven groups on silicon. Between channels, a change in the insulator's conduction edge over the channel's valence edge was 0.68 eV off (root mean square), where 0.5 was allowed and predicting no change gives 0.70. A change of insulator was 0.69 eV off for electrons, against 0.64, and 0.87 for holes, against 0.92. Without silica, both were about twice as far off as predicting no change. Against internal photoemission, the conduction edges of insulators other than silica lay 0.5 eV too low on silicon, on average, and 0.5 eV too high on germanium. Barriers for holes were 0.7 eV too high on average, and Al₂O₃'s and HfO₂'s on silicon 0.9 to 2.3 eV too high. Nine of the alloy channels weren't compared, SiGe among them. The channel's gap, which the barrier for electrons subtracts, is unchecked, as are the density, the permittivity and the bonds.", "properties": {}}, "caveats": ["The potential feels no long-range field, and it sets where the ions near the interface end up, and so the interface's dipole. Melting eight pairs again in r²SCAN moved their mean barriers by up to 0.7 eV, and the standard errors leave that out.", "A stack has a gap if r²SCAN gives it over 0.3 eV at its one k-point. The others are averaged in, and the mean is unsound if they are the majority.", "By our own rule, a cell is partly crystallised if its cations' strongest Bragg peak is over half a perfect crystal's. Glassy ones have 0.15 to 0.4 of it, and some lie between.", "The hybrid's gaps of these glasses can miss those of real films by about 2 eV either way. Silica's is 9.9 eV against a measured 8.9 (Afanas'ev and Stesmans, 2000)."], "this_stack": {"electron_barrier_ev": 0.602, "hole_barrier_ev": 2.782, "r2scan_gap_at_one_k_point_ev": 2.11}, "mean_of_all_stacks": {"electron_barrier_ev": 0.647, "hole_barrier_ev": 2.74, "percent_with_a_gap": 100.0}, "partly_crystallised": false, "strongest_bragg_peak_of_the_cations": 0.31, "mean_atom_of_the_channel_faces": {"bonds_to_insulator_anions": 2.062, "bonds_to_insulator_cations": 0.125, "bonds_along_the_face": 0.0, "share_with_under_four_bonds": 0.0}, "largest_force_left_ev_angstrom": 0.061, "quench_ps": 13.8, "structure_from_learned_potential": {"lattice_angstrom": [[10.9, 0.0, 0.0], [0.0, 10.9, 0.0], [0.0, 0.0, 30.967]], "sites_fractional": [["Ga", 0.016, 0.0261, 0.4398], ["Ga", 0.2632, 0.2286, 0.4544], ["Ga", 0.0246, 0.4849, 0.4353], ["Ga", 0.2605, 0.7891, 0.448], ["Ga", 0.4875, 0.9746, 0.4297], ["Ga", 0.7224, 0.2185, 0.4383], ["Ga", 0.5189, 0.5168, 0.4378], ["Ga", 0.7434, 0.7191, 0.4498], ["P", 0.1408, 0.3589, 0.3931], ["P", 0.3717, 0.1265, 0.3966], ["P", 0.1226, 0.8805, 0.3978], ["P", 0.3686, 0.6317, 0.4008], ["P", 0.6245, 0.3715, 0.3965], ["P", 0.8705, 0.1243, 0.394], ["P", 0.6398, 0.8599, 0.3981], ["P", 0.8739, 0.6112, 0.4004], ["Ga", 0.0008, 0.2529, 0.3515], ["Ga", 0.2469, 0.0017, 0.3521], ["Ga", 0.9961, 0.7474, 0.3549], ["Ga", 0.251, 0.5013, 0.3536], ["Ga", 0.4958, 0.2502, 0.3522], ["Ga", 0.7495, 0.9947, 0.3519], ["Ga", 0.4988, 0.7454, 0.3541], ["Ga", 0.7516, 0.4966, 0.3524], ["P", 0.125, 0.125, 0.308], ["P", 0.375, 0.375, 0.308], ["P", 0.125, 0.625, 0.308], ["P", 0.375, 0.875, 0.308], ["P", 0.625, 0.125, 0.308], ["P", 0.875, 0.375, 0.308], ["P", 0.625, 0.625, 0.308], ["P", 0.875, 0.875, 0.308], ["Ga", 0.0, 0.0, 0.264], ["Ga", 0.25, 0.25, 0.264], ["Ga", 0.0, 0.5, 0.264], ["Ga", 0.25, 0.75, 0.264], ["Ga", 0.5, 0.0, 0.264], ["Ga", 0.75, 0.25, 0.264], ["Ga", 0.5, 0.5, 0.264], ["Ga", 0.75, 0.75, 0.264], ["P", 0.125, 0.375, 0.22], ["P", 0.375, 0.125, 0.22], ["P", 0.125, 0.875, 0.22], ["P", 0.375, 0.625, 0.22], ["P", 0.625, 0.375, 0.22], ["P", 0.875, 0.125, 0.22], ["P", 0.625, 0.875, 0.22], ["P", 0.875, 0.625, 0.22], ["Ga", 0.0, 0.25, 0.176], ["Ga", 0.25, 0.0, 0.176], ["Ga", 0.0, 0.75, 0.176], ["Ga", 0.25, 0.5, 0.176], ["Ga", 0.5, 0.25, 0.176], ["Ga", 0.75, 0.0, 0.176], ["Ga", 0.5, 0.75, 0.176], ["Ga", 0.75, 0.5, 0.176], ["P", 0.125, 0.125, 0.132], ["P", 0.375, 0.375, 0.132], ["P", 0.125, 0.625, 0.132], ["P", 0.375, 0.875, 0.132], ["P", 0.625, 0.125, 0.132], ["P", 0.875, 0.375, 0.132], ["P", 0.625, 0.625, 0.132], ["P", 0.875, 0.875, 0.132], ["Ga", 0.0009, 0.9999, 0.0901], ["Ga", 0.2531, 0.2507, 0.0882], ["Ga", 0.9986, 0.5017, 0.0863], ["Ga", 0.2489, 0.7527, 0.0886], ["Ga", 0.503, 0.9948, 0.0881], ["Ga", 0.7488, 0.2547, 0.0877], ["Ga", 0.4971, 0.501, 0.089], ["Ga", 0.748, 0.7505, 0.0877], ["P", 0.1329, 0.3787, 0.0435], ["P", 0.3838, 0.1247, 0.0457], ["P", 0.12, 0.8754, 0.0457], ["P", 0.3847, 0.6385, 0.047], ["P", 0.6139, 0.372, 0.0442], ["P", 0.8856, 0.1321, 0.047], ["P", 0.6205, 0.8682, 0.0412], ["P", 0.8694, 0.6285, 0.0424], ["Ga", 0.0301, 0.2321, 0.0027], ["Ga", 0.2444, 0.0093, 0.0076], ["Ga", 0.9822, 0.7706, 0.0009], ["Ga", 0.2665, 0.5106, 0.0061], ["Ga", 0.5245, 0.2207, 0.9988], ["Ga", 0.763, 0.9968, 0.0097], ["Ga", 0.5132, 0.7296, 0.9925], ["Ga", 0.7173, 0.5185, 0.0036], ["O", 0.9865, 0.0899, 0.6397], ["O", 0.2142, 0.1162, 0.6138], ["O", 0.7071, 0.9986, 0.8112], ["O", 0.7838, 0.2674, 0.7106], ["O", 0.5442, 0.1352, 0.864], ["Ta", 0.182, 0.4989, 0.5128], ["O", 0.4557, 0.0138, 0.631], ["O", 0.1469, 0.822, 0.4941], ["O", 0.6101, 0.635, 0.4743], ["O", 0.9785, 0.3467, 0.7899], ["O", 0.661, 0.1139, 0.9821], ["Ta", 0.0217, 0.1831, 0.8009], ["O", 0.9351, 0.0459, 0.4919], ["O", 0.9912, 0.2437, 0.9436], ["Ta", 0.8041, 0.4047, 0.6703], ["O", 0.8782, 0.8483, 0.6555], ["O", 0.691, 0.4745, 0.7308], ["Ta", 0.8071, 0.416, 0.7726], ["Ta", 0.5072, 0.5727, 0.5301], ["O", 0.6064, 0.6011, 0.9691], ["Ta", 0.5138, 0.8594, 0.5982], ["O", 0.5198, 0.8689, 0.776], ["O", 0.0017, 0.8438, 0.7814], ["O", 0.1612, 0.6127, 0.9778], ["O", 0.4669, 0.4051, 0.8848], ["O", 0.2806, 0.5728, 0.8972], ["O", 0.8635, 0.7614, 0.4903], ["O", 0.4404, 0.4837, 0.5842], ["Ta", 0.3581, 0.8908, 0.908], ["O", 0.7483, 0.9669, 0.7293], ["O", 0.3347, 0.1415, 0.7045], ["O", 0.5778, 0.2443, 0.5544], ["O", 0.9019, 0.0774, 0.7779], ["Ta", 0.3556, 0.1453, 0.6451], ["O", 0.2136, 0.394, 0.7516], ["O", 0.3759, 0.5482, 0.6707], ["Ta", 0.4422, 0.5541, 0.9172], ["O", 0.2913, 0.0697, 0.8995], ["O", 0.1532, 0.6209, 0.7032], ["Ta", 0.1006, 0.7723, 0.8281], ["O", 0.1847, 0.3948, 0.5729], ["O", 0.6013, 0.1051, 0.4646], ["O", 0.6041, 0.4475, 0.6567], ["Ta", 0.9626, 0.2207, 0.5013], ["O", 0.2185, 0.3291, 0.6535], ["O", 0.493, 0.2156, 0.9397], ["O", 0.822, 0.4047, 0.9783], ["O", 0.9268, 0.4734, 0.7253], ["O", 0.5312, 0.9632, 0.9242], ["O", 0.7945, 0.5041, 0.8947], ["Ta", 0.1148, 0.6077, 0.9184], ["Ta", 0.0928, 0.5122, 0.7439], ["Ta", 0.396, 0.7592, 0.7633], ["Ta", 0.2563, 0.7127, 0.661], ["O", 0.8188, 0.746, 0.7331], ["Ta", 0.5173, 0.5115, 0.7086], ["O", 0.0269, 0.4657, 0.9196], ["O", 0.2187, 0.8104, 0.8813], ["O", 0.0169, 0.394, 0.4893], ["Ta", 0.5388, 0.0129, 0.815], ["O", 0.4622, 0.3637, 0.7318], ["O", 0.2391, 0.2908, 0.9061], ["Ta", 0.6356, 0.0984, 0.9186], ["O", 0.1655, 0.1415, 0.9811], ["O", 0.5284, 0.126, 0.7686], ["O", 0.4386, 0.2891, 0.6244], ["Ta", 0.2926, 0.449, 0.6183], ["O", 0.3254, 0.5938, 0.5239], ["O", 0.5902, 0.682, 0.6988], ["O", 0.1074, 0.1643, 0.4636], ["Ta", 0.8641, 0.368, 0.9232], ["Ta", 0.5171, 0.1228, 0.5181], ["Ta", 0.0097, 0.7681, 0.5221], ["O", 0.0351, 0.6518, 0.8642], ["O", 0.377, 0.7799, 0.6226], ["Ta", 0.392, 0.2493, 0.8835], ["O", 0.7386, 0.2761, 0.7964], ["O", 0.8685, 0.8926, 0.9799], ["O", 0.7605, 0.768, 0.8168], ["O", 0.7838, 0.0082, 0.9089], ["O", 0.1335, 0.5928, 0.4632], ["Zr", 0.7221, 0.1358, 0.7517], ["O", 0.0514, 0.6176, 0.5434], ["O", 0.3064, 0.9175, 0.965], ["O", 0.6485, 0.4974, 0.5602], ["O", 0.4316, 0.7345, 0.9371], ["O", 0.2607, 0.7853, 0.798], ["O", 0.3583, 0.2403, 0.8239], ["O", 0.986, 0.883, 0.859], ["O", 0.2021, 0.5966, 0.6189], ["O", 0.9885, 0.2254, 0.5598], ["O", 0.5296, 0.7365, 0.5553], ["Zr", 0.3345, 0.2507, 0.7584], ["O", 0.7482, 0.3178, 0.6189], ["Ta", 0.1318, 0.1416, 0.916], ["O", 0.9599, 0.3643, 0.6496], ["O", 0.4932, 0.4425, 0.4905], ["Ta", 0.743, 0.7335, 0.6782], ["O", 0.2607, 0.3741, 0.4845], ["O", 0.39, 0.8849, 0.4645], ["O", 0.0461, 0.1682, 0.8607], ["O", 0.5702, 0.6246, 0.8739], ["O", 0.7489, 0.2499, 0.9074], ["Ta", 0.0044, 0.9245, 0.6293], ["Ta", 0.7345, 0.6421, 0.8619], ["O", 0.9911, 0.876, 0.5713], ["O", 0.3619, 0.1549, 0.5018], ["O", 0.429, 0.9215, 0.8506], ["Ta", 0.8305, 0.874, 0.7756], ["O", 0.3903, 0.4702, 0.9667], ["O", 0.7921, 0.756, 0.9022], ["O", 0.3409, 0.7944, 0.7088], ["O", 0.0095, 0.7463, 0.942], ["O", 0.1431, 0.8466, 0.6528], ["O", 0.446, 0.5968, 0.7613], ["O", 0.7887, 0.5335, 0.8133], ["O", 0.1663, 0.1536, 0.7746], ["O", 0.6495, 0.8249, 0.6314], ["Ta", 0.9093, 0.8873, 0.9136], ["O", 0.8009, 0.2636, 0.4879], ["Ta", 0.5946, 0.3728, 0.5976], ["Zr", 0.0725, 0.2498, 0.6167], ["O", 0.0908, 0.6155, 0.7896], ["O", 0.0496, 0.9956, 0.9274], ["O", 0.8039, 0.586, 0.6581], ["O", 0.5292, 0.982, 0.5513]]}, "structure_after_r2scan": {"lattice_angstrom": [[10.9, 0.0, 0.0], [0.0, 10.9, 0.0], [0.0, 0.0, 30.967]], "sites_fractional": [["Ga", 0.0147, 0.0286, 0.438], ["Ga", 0.2568, 0.2372, 0.4485], ["Ga", 0.0213, 0.4877, 0.4366], ["Ga", 0.2822, 0.8134, 0.4497], ["Ga", 0.5041, 0.9889, 0.4251], ["Ga", 0.7204, 0.2198, 0.4393], ["Ga", 0.5226, 0.5201, 0.4374], ["Ga", 0.7494, 0.7157, 0.4501], ["P", 0.1381, 0.3652, 0.392], ["P", 0.3735, 0.1301, 0.3938], ["P", 0.1289, 0.8829, 0.3989], ["P", 0.3723, 0.6397, 0.4028], ["P", 0.6252, 0.3725, 0.3962], ["P", 0.8686, 0.1264, 0.3933], ["P", 0.6463, 0.859, 0.3971], ["P", 0.874, 0.6099, 0.3992], ["Ga", 0.0002, 0.2536, 0.3511], ["Ga", 0.2479, 0.0024, 0.3513], ["Ga", 0.9995, 0.7482, 0.3553], ["Ga", 0.2536, 0.5062, 0.3538], ["Ga", 0.4987, 0.253, 0.3509], ["Ga", 0.7512, 0.9961, 0.351], ["Ga", 0.5011, 0.7476, 0.3539], ["Ga", 0.7514, 0.4962, 0.3517], ["P", 0.125, 0.125, 0.308], ["P", 0.375, 0.375, 0.308], ["P", 0.125, 0.625, 0.308], ["P", 0.375, 0.875, 0.308], ["P", 0.625, 0.125, 0.308], ["P", 0.875, 0.375, 0.308], ["P", 0.625, 0.625, 0.308], ["P", 0.875, 0.875, 0.308], ["Ga", 0.0, 0.0, 0.264], ["Ga", 0.25, 0.25, 0.264], ["Ga", 0.0, 0.5, 0.264], ["Ga", 0.25, 0.75, 0.264], ["Ga", 0.5, 0.0, 0.264], ["Ga", 0.75, 0.25, 0.264], ["Ga", 0.5, 0.5, 0.264], ["Ga", 0.75, 0.75, 0.264], ["P", 0.125, 0.375, 0.22], ["P", 0.375, 0.125, 0.22], ["P", 0.125, 0.875, 0.22], ["P", 0.375, 0.625, 0.22], ["P", 0.625, 0.375, 0.22], ["P", 0.875, 0.125, 0.22], ["P", 0.625, 0.875, 0.22], ["P", 0.875, 0.625, 0.22], ["Ga", 0.0, 0.25, 0.176], ["Ga", 0.25, 0.0, 0.176], ["Ga", 0.0, 0.75, 0.176], ["Ga", 0.25, 0.5, 0.176], ["Ga", 0.5, 0.25, 0.176], ["Ga", 0.75, 0.0, 0.176], ["Ga", 0.5, 0.75, 0.176], ["Ga", 0.75, 0.5, 0.176], ["P", 0.125, 0.125, 0.132], ["P", 0.375, 0.375, 0.132], ["P", 0.125, 0.625, 0.132], ["P", 0.375, 0.875, 0.132], ["P", 0.625, 0.125, 0.132], ["P", 0.875, 0.375, 0.132], ["P", 0.625, 0.625, 0.132], ["P", 0.875, 0.875, 0.132], ["Ga", 0.9998, 0.0001, 0.0898], ["Ga", 0.2527, 0.2498, 0.088], ["Ga", 0.9988, 0.5005, 0.0862], ["Ga", 0.2483, 0.7525, 0.0884], ["Ga", 0.5026, 0.9944, 0.0878], ["Ga", 0.7485, 0.2536, 0.0876], ["Ga", 0.4971, 0.5002, 0.0886], ["Ga", 0.748, 0.7493, 0.0875], ["P", 0.131, 0.3755, 0.0424], ["P", 0.3809, 0.1223, 0.0446], ["P", 0.1164, 0.8727, 0.0449], ["P", 0.3826, 0.6362, 0.0459], ["P", 0.6117, 0.3684, 0.0435], ["P", 0.8827, 0.1296, 0.0457], ["P", 0.6175, 0.8638, 0.0406], ["P", 0.8679, 0.6252, 0.0416], ["Ga", 0.0274, 0.229, 0.0012], ["Ga", 0.2416, 0.0051, 0.0066], ["Ga", 0.9777, 0.7682, 0.9996], ["Ga", 0.2648, 0.5069, 0.0049], ["Ga", 0.521, 0.2173, 0.9972], ["Ga", 0.7599, 0.9924, 0.0087], ["Ga", 0.5103, 0.7232, 0.9906], ["Ga", 0.7147, 0.5156, 0.003], ["O", 0.9459, 0.0526, 0.6368], ["O", 0.1782, 0.0646, 0.6198], ["O", 0.6949, 0.9811, 0.809], ["O", 0.7737, 0.2513, 0.7111], ["O", 0.5373, 0.1218, 0.8625], ["Ta", 0.1929, 0.4971, 0.5113], ["O", 0.4302, 0.9934, 0.631], ["O", 0.1731, 0.8238, 0.4956], ["O", 0.6164, 0.632, 0.4745], ["O", 0.976, 0.3344, 0.7854], ["O", 0.6545, 0.1068, 0.9805], ["Ta", 0.0109, 0.1691, 0.7999], ["O", 0.934, 0.05, 0.4901], ["O", 0.9856, 0.2362, 0.9422], ["Ta", 0.7858, 0.3852, 0.6689], ["O", 0.8753, 0.8033, 0.6429], ["O", 0.6811, 0.4558, 0.7286], ["Ta", 0.7998, 0.3999, 0.7701], ["Ta", 0.5151, 0.5577, 0.5311], ["O", 0.6059, 0.5977, 0.9676], ["Ta", 0.5, 0.8421, 0.5984], ["O", 0.5028, 0.8603, 0.7722], ["O", 0.9924, 0.8222, 0.778], ["O", 0.1604, 0.6083, 0.9757], ["O", 0.4596, 0.3944, 0.8825], ["O", 0.274, 0.5608, 0.8953], ["O", 0.8801, 0.7512, 0.4868], ["O", 0.4404, 0.4646, 0.5833], ["Ta", 0.3494, 0.8782, 0.9075], ["O", 0.7434, 0.9567, 0.7274], ["O", 0.3198, 0.1247, 0.7033], ["O", 0.5599, 0.2149, 0.5511], ["O", 0.8944, 0.0575, 0.778], ["Ta", 0.3263, 0.122, 0.6441], ["O", 0.2057, 0.3731, 0.7486], ["O", 0.3674, 0.5167, 0.6682], ["Ta", 0.4348, 0.5433, 0.9151], ["O", 0.2833, 0.0585, 0.8976], ["O", 0.1446, 0.5943, 0.7022], ["Ta", 0.0913, 0.7575, 0.8264], ["O", 0.2092, 0.3879, 0.5622], ["O", 0.5975, 0.1047, 0.4638], ["O", 0.5923, 0.4154, 0.6557], ["Ta", 0.9646, 0.2211, 0.501], ["O", 0.2004, 0.2896, 0.644], ["O", 0.485, 0.2056, 0.938], ["O", 0.8142, 0.3993, 0.9762], ["O", 0.9153, 0.4618, 0.7234], ["O", 0.5222, 0.9522, 0.9233], ["O", 0.7898, 0.4917, 0.8913], ["Ta", 0.1088, 0.6007, 0.9173], ["Ta", 0.082, 0.4903, 0.7441], ["Ta", 0.3847, 0.7431, 0.7611], ["Ta", 0.2446, 0.6828, 0.6587], ["O", 0.8065, 0.7358, 0.7277], ["Ta", 0.5074, 0.4912, 0.7065], ["O", 0.0201, 0.4596, 0.9196], ["O", 0.2091, 0.7953, 0.8807], ["O", 0.0248, 0.3908, 0.489], ["Ta", 0.5275, 0.9971, 0.8141], ["O", 0.4545, 0.3442, 0.732], ["O", 0.2327, 0.2819, 0.9044], ["Ta", 0.6277, 0.0869, 0.9175], ["O", 0.1597, 0.1344, 0.9789], ["O", 0.517, 0.1121, 0.7681], ["O", 0.4195, 0.2629, 0.621], ["Ta", 0.2893, 0.4181, 0.6148], ["O", 0.3369, 0.5907, 0.5218], ["O", 0.5816, 0.656, 0.6926], ["O", 0.1045, 0.1673, 0.4608], ["Ta", 0.8575, 0.3575, 0.9221], ["Ta", 0.4916, 0.0972, 0.5141], ["Ta", 0.0335, 0.743, 0.5148], ["O", 0.0246, 0.639, 0.8626], ["O", 0.3667, 0.7509, 0.6198], ["Ta", 0.3853, 0.238, 0.8825], ["O", 0.7425, 0.2569, 0.7965], ["O", 0.8629, 0.8878, 0.9776], ["O", 0.7505, 0.7516, 0.8125], ["O", 0.7741, 0.9955, 0.9066], ["O", 0.1109, 0.6081, 0.4672], ["Zr", 0.7104, 0.1203, 0.7516], ["O", 0.0697, 0.6048, 0.5463], ["O", 0.2984, 0.9088, 0.964], ["O", 0.6481, 0.465, 0.5598], ["O", 0.4239, 0.7237, 0.935], ["O", 0.2503, 0.772, 0.7963], ["O", 0.3496, 0.2256, 0.823], ["O", 0.9777, 0.8722, 0.8558], ["O", 0.1925, 0.562, 0.6186], ["O", 0.9914, 0.22, 0.5602], ["O", 0.5419, 0.7194, 0.5571], ["Zr", 0.3269, 0.233, 0.7578], ["O", 0.7355, 0.2882, 0.6182], ["Ta", 0.1255, 0.1325, 0.9145], ["O", 0.9437, 0.3386, 0.6505], ["O", 0.5017, 0.4369, 0.4886], ["Ta", 0.7344, 0.7147, 0.6732], ["O", 0.2689, 0.3904, 0.4738], ["O", 0.4086, 0.9166, 0.4663], ["O", 0.0375, 0.163, 0.8595], ["O", 0.5633, 0.6136, 0.8718], ["O", 0.741, 0.2393, 0.9074], ["Ta", 0.0009, 0.8947, 0.6223], ["Ta", 0.7273, 0.6283, 0.8593], ["O", 0.005, 0.855, 0.5642], ["O", 0.3457, 0.1596, 0.4987], ["O", 0.4207, 0.9036, 0.8498], ["Ta", 0.8233, 0.8593, 0.7728], ["O", 0.3887, 0.4626, 0.9656], ["O", 0.7868, 0.7453, 0.898], ["O", 0.33, 0.7688, 0.7061], ["O", 0.0018, 0.7388, 0.9405], ["O", 0.1321, 0.8122, 0.65], ["O", 0.441, 0.5826, 0.7586], ["O", 0.7782, 0.5185, 0.8101], ["O", 0.155, 0.1356, 0.7746], ["O", 0.6364, 0.8227, 0.6334], ["Ta", 0.9021, 0.877, 0.9114], ["O", 0.8049, 0.2687, 0.487], ["Ta", 0.5836, 0.3404, 0.5949], ["Zr", 0.0372, 0.206, 0.6207], ["O", 0.0869, 0.5971, 0.7889], ["O", 0.0416, 0.9864, 0.9239], ["O", 0.7894, 0.5618, 0.6542], ["O", 0.4987, 0.962, 0.5515]]}, "definitions": "The barrier for holes is the channel's valence edge less the insulator's, and that for electrons is the insulator's conduction edge less the channel's. By our own rule, the glass's valence edge passes over one filled level for every 20 anions, which in oxides usually puts it 0.2 to 0.7 eV under the highest, and with nitrogen can put it further. Its conduction edge passes over up to as many empty levels that are spread over fewer than ten atoms.", "run_times": ["r²SCAN and HSE06 on the channel's crystal in our DFT code (8 atoms): 15 s on 16 vCPUs (AMD EPYC).", "melt, quench and vibrations of the glass with PET-MAD, 6 runs (100 atoms): 765 to 1,054 s each on 4 vCPUs (Intel Xeon).", "r²SCAN relaxation of the glass in our DFT code, 6 runs (100 atoms): 142 to 385 s each on 16 vCPUs (AMD EPYC, Intel Xeon).", "levels of the glass in our DFT code, once with HSE06 and twice with dielectric-dependent PBE0, 6 runs (100 atoms): 244 to 753 s each on 16 vCPUs (AMD EPYC, Intel Xeon).", "melt and quench of the insulator on the channel with PET-MAD, 10 runs (214 atoms): 816 to 1,119 s each on 16 vCPUs (AMD EPYC, Intel Xeon).", "r²SCAN relaxation of the stack in our DFT code, 10 runs (214 atoms): 151 to 403 s each on 16 vCPUs (AMD EPYC, Intel Xeon)."]}